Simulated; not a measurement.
{"material": "P2₁/m Ta₂Se₃(10-1) on P4₂/mnm MoO₂(100)", "family": "joints between two conductors", "design": {"substrate": "MoO2 P4_2/mnm", "film": "Ta2Se3", "fit": 1}, "method": "One abrupt interface between two stoichiometric slabs in vacuum, at 0 K, with the film strained to the substrate. Indices are on the axes of each space group's standard setting. Each crystal was relaxed beforehand in r²SCAN+rVV10 in VASP. The learned potential PET-MAD ranked its faces and endings, and with D3 chose the arrangement, and but for magnetic metals and some other magnets set the film's thinning and inner displacements and each slab's far face, which DFT holds as they are. r²SCAN+rVV10 in our DFT code (PAW, 480 eV, dipole correction) relaxed up to 6 Å on each side of the interface, and the same atoms of each slab alone, for up to three pairs of endings. The values are those of the pair with the highest work of separation less the cost of its two cuts, which is the potential's less what the bare slabs gain in DFT.", "check_against_measurements": {"summary": "The works were compared with published values for 30 pairs. The 6 pairs of solid elements, whose values rest on estimated surface energies, were 0.27 J/m² off (root mean square), but the 24 of a metal on a carbide, nitride or boride, mostly measured as liquid drops and then raised by 28% (the median by which the solid metals' calculated surface energies exceed their liquids' measured surface tensions), were 1.3 J/m² too high on average, and their differences hardly beat predicting none (1.15 against 1.26 J/m²). The work functions of 41 faces, nearly all of elements, were 0.31 eV off, and 0.11 eV too low on average. Works between other compounds, and the distance, are unchecked. About a fifth of the library was added after this comparison: most of its magnets, ordered alloys and semimetals, every crystal of over 24 atoms, and those with Pr, Nd or a noble gas.", "properties": {"work of separation": {"bar": "missed, with an error in a change of 1.18 J/m², against a bar of 0.45 and 1.44 for predicting no change", "least_change_taken_as_resolved": "1.45 J/m²"}, "contact potential": {"bar": "missed, with an error in a change of 0.41 eV, against a bar of 0.30 and 0.82 for predicting no change", "least_change_taken_as_resolved": "0.45 eV"}}}, "warnings": ["MoO₂ is taken to have no magnetic order, and so has no spin here, whether or not r²SCAN would give it a moment.", "Nothing tests how far the two crystals would react in time, or whether this interface could be grown. Other faces, endings or oxygen contents can give very different values."], "caution": "Some of these results are doubtful; see the notes after them.", "substrate": {"formula": "MoO2", "space_group": "P4_2/mnm", "lattice_lengths_A": [4.912, 4.912, 2.706], "face": "(100)", "cells_in_the_ending": 1, "outer_planes_before_relaxing": "O, Mo at 1.1 Å, O at 2.1 Å, O at 2.5 Å", "on_the_relaxed_bare_face": "each element's outermost atom lies at a depth of 0.0 Å for O and 1.4 Å for Mo", "bare_work_function_eV": 6.06}, "film": {"formula": "Ta2Se3", "space_group": "P2_1/m", "lattice_lengths_A": [6.552, 3.415, 9.216], "face": "(10-1)", "cells_in_the_ending": 1, "outer_planes_before_relaxing": "Se₂, Se at 0.5 Å, Ta at 0.8 Å, Ta₂ at 1.8 Å", "on_the_relaxed_bare_face": "each element's outermost atom lies at a depth of 0.0 Å for Se and 1.1 Å for Ta", "note": "The lattice lengths are the unstrained crystal's, and the bare levels the strained film's.", "bare_work_function_eV": 4.61}, "fit": "4 cells of Ta₂Se₃(10-1) on 10 of MoO₂(100), with [101] along [010], in 132.9 Å² and 230 atoms; the film is strained by −0.9% and −1.0% in the plane and +1.1% along its normal", "values": {"work_of_separation_J_per_m2": 0.44, "shortest_distance_across_A": 2.24, "contact_potential_eV": -1.44}, "standard_errors": {}, "definitions": {"work_of_separation_J_per_m2": "The energy to part the interface into two relaxed slabs, with the film still strained.", "shortest_distance_across_A": "The shortest distance between an atom of the substrate and one of the film.", "contact_potential_eV": "The film's work function less the substrate's, on the bare faces that join."}, "search": ["the learned potential PET-MAD, with D3's dispersion, relaxed 32 placings, and has a work of separation of 0.35 J/m² for this one", "MoO₂ ends, before relaxing and in one cell of its face, in O, Mo at 1.1 Å, O at 2.1 Å, O at 2.5 Å", "Ta₂Se₃ ends, before relaxing and in one cell of its face, in Se₂, Se at 0.5 Å, Ta at 0.8 Å, Ta₂ at 1.8 Å"], "other_endings": [], "bonding": "shortest distance across 2.24 Å (Ta–O, the film's atom first); contacts within 1.17 times their covalent radii and 0.7 Å of both atoms' shortest: Ta–O 2.3 per nm² at 2.24–2.52 Å", "structure": {"cell_A": [[0.0, 9.824, 0.0], [-13.528, 0.0, 0.0], [0.0, 0.0, 38.4]], "symbols": "O Mo O O Mo O O Mo O O Mo O O Mo O O Mo O O Mo O O Mo O O Mo O O Mo O O Mo O O Mo O O Mo O O Mo O O Mo O O Mo O O Mo O O Mo O O Mo O O Mo O O Mo O O Mo O O Mo O O Mo O O Mo O O Mo O O Mo O O Mo O O Mo O O Mo O O Mo O O Mo O O Mo O O Mo O O Mo O O Mo O O Mo O O Mo O O Mo O O Mo O O Mo O O Mo O O Mo O O Mo O O Mo O O Mo O O Mo O O Mo O O Mo O O Mo O Se Se Se Ta Ta Ta Ta Se Se Se Se Se Se Ta Ta Ta Ta Se Se Se Se Se Se Ta Ta Ta Ta Se Se Se Se Se Se Ta Ta Ta Ta Se Se Se Se Se Se Ta Ta Ta Ta Se Se Se Se Se Se Ta Ta Ta Ta Se Se Se Se Se Se Ta Ta Ta Ta Se Se Se Se Se Se Ta Ta Ta Ta Se Se Se", "substrate_atoms": 150, "positions_from_the_learned_potential_A": [[-9.48, 0.17, 6.97], [-10.83, 0.02, 8.31], [-9.47, 3.78, 9.18], [-10.82, 1.4, 9.55], [-9.47, 2.44, 10.72], [-10.82, 3.53, 11.73], [-9.47, 1.07, 12.05], [-10.82, 0.0, 13.14], [-9.46, 3.83, 14.19], [-10.82, 1.36, 14.54], [-9.44, 2.45, 15.54], [-10.77, 3.53, 16.67], [-9.46, 1.08, 17.1], [-10.88, 0.02, 18.01], [-9.47, 4.68, 19.36], [-9.48, 5.08, 6.97], [-10.83, 4.93, 8.31], [-9.47, 8.69, 9.18], [-10.82, 6.31, 9.55], [-9.47, 7.35, 10.72], [-10.82, 8.44, 11.73], [-9.47, 5.98, 12.05], [-10.82, 4.91, 13.14], [-9.48, 8.76, 14.23], [-10.83, 6.28, 14.55], [-9.56, 7.41, 15.56], [-10.86, 8.47, 16.76], [-9.48, 6.15, 17.14], [-10.75, 4.86, 17.94], [-9.45, 9.57, 19.3], [-6.77, 0.17, 6.97], [-8.12, 0.02, 8.31], [-6.77, 3.78, 9.18], [-8.12, 1.4, 9.55], [-6.77, 2.44, 10.72], [-8.12, 3.53, 11.73], [-6.76, 1.07, 12.05], [-8.12, 0.0, 13.14], [-6.79, 3.84, 14.21], [-8.12, 1.34, 14.52], [-6.88, 2.47, 15.53], [-8.15, 3.56, 16.69], [-6.79, 1.19, 17.11], [-8.07, 9.78, 17.96], [-6.76, 4.46, 19.18], [-6.77, 5.08, 6.97], [-8.12, 4.93, 8.31], [-6.77, 8.69, 9.18], [-8.12, 6.31, 9.55], [-6.77, 7.35, 10.72], [-8.12, 8.44, 11.73], [-6.76, 5.98, 12.05], [-8.12, 4.91, 13.14], [-6.74, 8.75, 14.22], [-8.13, 6.34, 14.61], [-6.66, 7.38, 15.58], [-8.09, 8.41, 16.71], [-6.73, 6.01, 17.13], [-8.18, 4.89, 17.95], [-6.76, 9.74, 19.38], [-4.06, 0.17, 6.97], [-5.42, 0.02, 8.31], [-4.06, 3.78, 9.18], [-5.41, 1.4, 9.55], [-4.06, 2.44, 10.72], [-5.41, 3.53, 11.73], [-4.06, 1.07, 12.05], [-5.41, 0.0, 13.14], [-4.03, 3.84, 14.2], [-5.41, 1.44, 14.59], [-3.93, 2.47, 15.54], [-5.39, 3.46, 16.62], [-4.04, 1.16, 17.1], [-5.42, 0.05, 17.99], [-4.06, 4.66, 19.3], [-4.06, 5.08, 6.97], [-5.42, 4.93, 8.31], [-4.06, 8.69, 9.18], [-5.41, 6.31, 9.55], [-4.06, 7.35, 10.72], [-5.41, 8.44, 11.73], [-4.06, 5.98, 12.05], [-5.41, 4.91, 13.14], [-4.08, 8.76, 14.21], [-5.42, 6.25, 14.52], [-4.18, 7.39, 15.56], [-5.42, 8.49, 16.75], [-4.07, 6.07, 17.12], [-5.37, 4.79, 17.9], [-4.05, 9.69, 19.34], [-1.36, 0.17, 6.97], [-2.71, 0.02, 8.31], [-1.35, 3.78, 9.18], [-2.71, 1.4, 9.55], [-1.35, 2.44, 10.72], [-2.71, 3.53, 11.73], [-1.35, 1.07, 12.05], [-2.71, 0.0, 13.14], [-1.37, 3.84, 14.2], [-2.71, 1.33, 14.51], [-1.45, 2.46, 15.55], [-2.69, 3.57, 16.71], [-1.37, 1.09, 17.09], [-2.74, 9.75, 17.93], [-1.33, 4.73, 19.34], [-1.36, 5.08, 6.97], [-2.71, 4.93, 8.31], [-1.35, 8.69, 9.18], [-2.71, 6.31, 9.55], [-1.35, 7.35, 10.72], [-2.71, 8.44, 11.73], [-1.35, 5.98, 12.05], [-2.71, 4.91, 13.14], [-1.33, 8.76, 14.23], [-2.7, 6.35, 14.6], [-1.24, 7.4, 15.55], [-2.72, 8.39, 16.67], [-1.34, 6.11, 17.12], [-2.68, 4.93, 17.97], [-1.37, 9.55, 19.26], [-12.18, 0.17, 6.97], [-0.0, 0.02, 8.31], [-12.18, 3.78, 9.18], [-13.53, 1.4, 9.55], [-12.18, 2.44, 10.72], [-0.0, 3.53, 11.73], [-12.18, 1.07, 12.05], [0.0, 0.0, 13.14], [-12.17, 3.83, 14.21], [-13.53, 1.41, 14.57], [-12.12, 2.48, 15.52], [-0.04, 3.49, 16.64], [-12.16, 1.22, 17.1], [-13.47, 0.03, 17.99], [-12.17, 4.39, 19.15], [-12.18, 5.08, 6.97], [-0.0, 4.93, 8.31], [-12.18, 8.69, 9.18], [-13.53, 6.31, 9.55], [-12.18, 7.35, 10.72], [-0.0, 8.44, 11.73], [-12.18, 5.98, 12.05], [0.0, 4.91, 13.14], [-12.18, 8.76, 14.21], [-13.52, 6.27, 14.54], [-12.19, 7.38, 15.58], [-13.49, 8.47, 16.75], [-12.18, 5.99, 17.13], [-0.06, 4.82, 17.92], [-12.19, 9.8, 19.44], [-5.95, 4.77, 31.32], [-7.64, 1.57, 31.43], [-5.95, 8.44, 31.0], [-7.64, 6.61, 30.48], [-7.65, 3.44, 29.7], [-5.95, 0.97, 29.59], [-5.95, 7.65, 28.45], [-7.64, 5.73, 28.12], [-5.96, 2.85, 27.9], [-7.64, 9.62, 27.8], [-5.95, 7.53, 25.57], [-7.66, 4.38, 25.23], [-5.95, 1.54, 25.09], [-7.65, 9.46, 24.79], [-7.43, 6.38, 23.74], [-5.85, 3.81, 23.51], [-5.99, 0.69, 22.72], [-7.64, 8.63, 22.29], [-5.96, 5.69, 21.8], [-7.66, 2.55, 21.89], [-9.33, 4.77, 31.32], [-11.03, 1.57, 31.43], [-9.33, 8.44, 31.0], [-11.03, 6.61, 30.48], [-11.03, 3.44, 29.7], [-9.34, 0.97, 29.59], [-9.34, 7.65, 28.45], [-11.03, 5.73, 28.12], [-9.34, 2.85, 27.9], [-11.03, 9.62, 27.8], [-9.33, 7.51, 25.47], [-11.02, 4.43, 25.37], [-9.35, 1.54, 25.09], [-11.02, 9.45, 24.78], [-11.22, 6.34, 23.72], [-9.48, 3.77, 23.5], [-9.34, 0.66, 22.72], [-11.05, 8.63, 22.28], [-9.32, 5.78, 22.05], [-11.03, 2.52, 21.83], [-12.72, 4.77, 31.32], [-0.88, 1.57, 31.43], [-12.72, 8.44, 31.0], [-0.88, 6.61, 30.48], [-0.88, 3.44, 29.7], [-12.72, 0.97, 29.59], [-12.72, 7.65, 28.45], [-0.88, 5.73, 28.12], [-12.72, 2.85, 27.9], [-0.88, 9.62, 27.8], [-12.72, 7.53, 25.56], [-0.9, 4.38, 25.23], [-12.71, 1.54, 25.08], [-0.88, 9.46, 24.78], [-0.7, 6.37, 23.73], [-12.62, 3.81, 23.5], [-12.73, 0.68, 22.7], [-0.88, 8.64, 22.28], [-12.75, 5.69, 21.79], [-0.89, 2.54, 21.87], [-2.57, 4.77, 31.32], [-4.26, 1.57, 31.43], [-2.57, 8.44, 31.0], [-4.26, 6.61, 30.48], [-4.26, 3.44, 29.7], [-2.57, 0.97, 29.59], [-2.57, 7.65, 28.45], [-4.26, 5.73, 28.12], [-2.57, 2.85, 27.9], [-4.26, 9.62, 27.8], [-2.57, 7.51, 25.48], [-4.24, 4.42, 25.37], [-2.58, 1.54, 25.09], [-4.26, 9.46, 24.79], [-4.43, 6.35, 23.73], [-2.7, 3.78, 23.48], [-2.57, 0.67, 22.72], [-4.29, 8.64, 22.29], [-2.57, 5.77, 22.01], [-4.28, 2.51, 21.83]], "relaxed_positions_A": [[-9.48, 0.17, 6.97], [-10.83, 0.02, 8.31], [-9.47, 3.78, 9.18], [-10.82, 1.4, 9.55], [-9.47, 2.44, 10.72], [-10.82, 3.53, 11.73], [-9.47, 1.07, 12.05], [-10.82, 0.0, 13.14], [-9.47, 3.78, 14.14], [-10.8, 1.32, 14.55], [-9.47, 2.43, 15.52], [-10.81, 3.69, 16.51], [-9.47, 1.24, 17.22], [-10.82, 0.11, 18.14], [-9.48, 4.31, 19.13], [-9.48, 5.08, 6.97], [-10.83, 4.93, 8.31], [-9.47, 8.69, 9.18], [-10.82, 6.31, 9.55], [-9.47, 7.35, 10.72], [-10.82, 8.44, 11.73], [-9.47, 5.98, 12.05], [-10.82, 4.91, 13.14], [-9.47, 8.75, 14.25], [-10.82, 6.29, 14.64], [-9.48, 7.47, 15.65], [-10.84, 8.57, 16.83], [-9.47, 6.28, 17.34], [-10.77, 4.87, 17.86], [-9.43, 9.86, 19.62], [-6.77, 0.17, 6.97], [-8.12, 0.02, 8.31], [-6.77, 3.78, 9.18], [-8.12, 1.4, 9.55], [-6.77, 2.44, 10.72], [-8.12, 3.53, 11.73], [-6.76, 1.07, 12.05], [-8.12, 0.0, 13.14], [-6.78, 3.78, 14.15], [-8.13, 1.32, 14.55], [-6.87, 2.45, 15.52], [-8.12, 3.69, 16.53], [-6.82, 1.3, 17.22], [-8.11, 9.92, 18.11], [-6.76, 4.21, 19.0], [-6.77, 5.08, 6.97], [-8.12, 4.93, 8.31], [-6.77, 8.69, 9.18], [-8.12, 6.31, 9.55], [-6.77, 7.35, 10.72], [-8.12, 8.44, 11.73], [-6.76, 5.98, 12.05], [-8.12, 4.91, 13.14], [-6.76, 8.75, 14.21], [-8.12, 6.3, 14.64], [-6.72, 7.42, 15.61], [-8.1, 8.56, 16.81], [-6.73, 6.15, 17.26], [-8.16, 4.89, 17.86], [-6.62, 9.82, 19.49], [-4.06, 0.17, 6.97], [-5.42, 0.02, 8.31], [-4.06, 3.78, 9.18], [-5.41, 1.4, 9.55], [-4.06, 2.44, 10.72], [-5.41, 3.53, 11.73], [-4.06, 1.07, 12.05], [-5.41, 0.0, 13.14], [-4.04, 3.8, 14.16], [-5.4, 1.38, 14.61], [-3.93, 2.48, 15.52], [-5.41, 3.56, 16.52], [-4.04, 1.31, 17.2], [-5.41, 0.1, 17.97], [-4.09, 4.56, 19.2], [-4.06, 5.08, 6.97], [-5.42, 4.93, 8.31], [-4.06, 8.69, 9.18], [-5.41, 6.31, 9.55], [-4.06, 7.35, 10.72], [-5.41, 8.44, 11.73], [-4.06, 5.98, 12.05], [-5.41, 4.91, 13.14], [-4.08, 8.73, 14.2], [-5.44, 6.25, 14.57], [-4.19, 7.41, 15.57], [-5.44, 8.59, 16.73], [-4.08, 6.23, 17.22], [-5.36, 4.84, 17.82], [-3.99, 9.61, 19.25], [-1.36, 0.17, 6.97], [-2.71, 0.02, 8.31], [-1.35, 3.78, 9.18], [-2.71, 1.4, 9.55], [-1.35, 2.44, 10.72], [-2.71, 3.53, 11.73], [-1.35, 1.07, 12.05], [-2.71, 0.0, 13.14], [-1.37, 3.8, 14.15], [-2.71, 1.31, 14.53], [-1.48, 2.47, 15.52], [-2.7, 3.68, 16.6], [-1.35, 1.31, 17.21], [-2.7, 9.84, 17.86], [-1.3, 4.56, 19.2], [-1.36, 5.08, 6.97], [-2.71, 4.93, 8.31], [-1.35, 8.69, 9.18], [-2.71, 6.31, 9.55], [-1.35, 7.35, 10.72], [-2.71, 8.44, 11.73], [-1.35, 5.98, 12.05], [-2.71, 4.91, 13.14], [-1.33, 8.73, 14.21], [-2.7, 6.32, 14.64], [-1.22, 7.42, 15.58], [-2.7, 8.47, 16.63], [-1.34, 6.23, 17.23], [-2.71, 4.98, 17.9], [-1.47, 9.68, 19.32], [-12.18, 0.17, 6.97], [-0.0, 0.02, 8.31], [-12.18, 3.78, 9.18], [-13.53, 1.4, 9.55], [-12.18, 2.44, 10.72], [-0.0, 3.53, 11.73], [-12.18, 1.07, 12.05], [0.0, 0.0, 13.14], [-12.16, 3.78, 14.14], [-13.54, 1.38, 14.61], [-12.08, 2.45, 15.53], [-0.01, 3.57, 16.49], [-12.13, 1.28, 17.22], [-13.53, 0.12, 18.04], [-12.18, 4.1, 18.92], [-12.18, 5.08, 6.97], [-0.0, 4.93, 8.31], [-12.18, 8.69, 9.18], [-13.53, 6.31, 9.55], [-12.18, 7.35, 10.72], [-0.0, 8.44, 11.73], [-12.18, 5.98, 12.05], [0.0, 4.91, 13.14], [-12.18, 8.75, 14.22], [-13.49, 6.25, 14.58], [-12.21, 7.43, 15.63], [-13.5, 8.59, 16.78], [-12.21, 6.15, 17.29], [-0.06, 4.83, 17.82], [-12.29, 9.85, 19.56], [-5.94, 4.37, 30.78], [-7.63, 1.18, 30.89], [-5.94, 8.05, 30.46], [-7.63, 6.21, 29.93], [-7.63, 3.04, 29.16], [-5.94, 0.57, 29.05], [-5.94, 7.25, 27.91], [-7.63, 5.34, 27.58], [-5.94, 2.46, 27.36], [-7.63, 9.22, 27.25], [-5.94, 7.17, 25.07], [-7.64, 3.94, 24.8], [-5.94, 1.09, 24.39], [-7.59, 9.01, 24.07], [-7.42, 5.93, 23.27], [-5.96, 3.4, 22.96], [-6.08, 0.25, 21.93], [-7.66, 8.1, 21.66], [-5.93, 5.28, 21.33], [-7.67, 2.24, 21.23], [-9.32, 4.37, 30.78], [-11.01, 1.18, 30.89], [-9.32, 8.05, 30.46], [-11.01, 6.21, 29.93], [-11.02, 3.04, 29.16], [-9.33, 0.57, 29.05], [-9.32, 7.25, 27.91], [-11.01, 5.34, 27.58], [-9.33, 2.46, 27.36], [-11.01, 9.22, 27.25], [-9.33, 7.12, 24.93], [-11.02, 3.94, 24.79], [-9.33, 1.02, 24.36], [-11.05, 9.0, 24.05], [-11.22, 5.92, 23.24], [-9.33, 3.32, 22.99], [-9.36, 0.24, 21.85], [-11.01, 8.09, 21.65], [-9.31, 5.35, 21.61], [-11.0, 2.25, 21.23], [-12.7, 4.37, 30.78], [-0.87, 1.18, 30.89], [-12.71, 8.05, 30.46], [-0.87, 6.21, 29.93], [-0.87, 3.04, 29.16], [-12.71, 0.57, 29.05], [-12.71, 7.25, 27.91], [-0.87, 5.34, 27.58], [-12.71, 2.46, 27.36], [-0.87, 9.22, 27.25], [-12.71, 7.16, 25.04], [-0.87, 3.95, 24.8], [-12.71, 1.08, 24.36], [-0.88, 9.02, 24.11], [-0.68, 5.92, 23.23], [-12.72, 3.4, 22.95], [-12.6, 0.24, 21.88], [-0.82, 8.14, 21.7], [-12.72, 5.28, 21.3], [-0.85, 2.16, 21.24], [-2.56, 4.37, 30.78], [-4.25, 1.18, 30.89], [-2.56, 8.05, 30.46], [-4.25, 6.21, 29.93], [-4.25, 3.04, 29.16], [-2.56, 0.57, 29.05], [-2.56, 7.25, 27.91], [-4.25, 5.34, 27.58], [-2.56, 2.46, 27.36], [-4.25, 9.22, 27.25], [-2.56, 7.13, 24.97], [-4.23, 3.95, 24.76], [-2.56, 1.07, 24.45], [-4.25, 9.03, 24.13], [-4.46, 5.95, 23.25], [-2.51, 3.31, 22.96], [-2.51, 0.23, 22.03], [-4.29, 8.18, 21.71], [-2.58, 5.35, 21.57], [-4.25, 2.13, 21.27]], "largest_force_eV_per_A": 0.07}, "notes_on_the_results": {"warnings": ["The joined cell has rearranged, moving an atom of O in MoO₂ by 1.2 Å, and another search could end elsewhere."]}, "run_times": ["structure search with the learned potential PET-MAD and D3 (230 atoms): 692 s on 16 vCPUs (AMD EPYC).", "r²SCAN+rVV10 relaxation of a slab in our DFT code, 4 runs (80 to 230 atoms): 258 to 2,457 s each on 16 vCPUs (AMD EPYC).", "r²SCAN+rVV10 single point of a slab in our DFT code (230 atoms): 513 s on 60 vCPUs (Intel Xeon).", "r²SCAN+rVV10 single point of a slab in our DFT code, 2 runs (80 to 150 atoms): 200 to 329 s each on 16 vCPUs (AMD EPYC)."]}